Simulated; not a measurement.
{"material": "amorphous SiO₂/largely crystalline HfO₂ with an oxide layer of 50% Ce and 50% Dy", "family": "dipole layers between amorphous silica and largely crystalline hafnia", "design": {"dopant": "Ce", "codopant": "Dy", "share": 50}, "added_cations_1e14_per_cm2": {"Ce": 3.63, "Dy": 3.63}, "method": "Learned potentials made this structure. NEP89 quenched the two films, and PET-MAD relaxed them, and then, with every mass set to 25 u, melted the middle of the stack at 5000 K, held it at 3200 K for 4.5 ps, cooled it to 1400 K in 9 ps and then to 100 K, and relaxed it. r²SCAN in our DFT code at 500 eV (PAW, Γ point, dipole correction) then relaxed it for up to 12 steps, towards 0.12 eV/Å. Atoms tagged 0 stayed where the potentials put them, and those tagged 2 moved as one body. The undoped stacks' and crystalline oxides' values were calculated beforehand in our DFT code, with the same PAW files. A threshold shift is the vacuum step of a blank, which is the same stack with a layer of HfO₂, less this stack's. The learned potential is poor for open 4f shells, so it melted Y in place of Dy, and only the DFT relaxation tells the two apart. There Dy is trivalent, with its 4f electrons held in the core, so their levels are left out of the gap.", "check_against_measurements": "This method missed its check: for six elements, differences between mean shifts were 0.32 V off, where 0.25 was allowed and predicting no change gives 0.44. That supports a large change's direction, and not its size. The other quantities are unchecked. No measured shift was compared for Ce. Measured with Dy alone, in other stacks: about −0.25 V from a 1 nm cap, of which an unknown share reached the interface (Van Elshocht et al., Journal of Vacuum Science and Technology B 27, 209, 2009).", "limits": "There is no silicon channel, gate metal or fixed charge, and the layer was put at the interface by hand. The potentials have no explicit long-range electrostatics. PET-MAD's energies favour large dipoles more than r²SCAN's do, so it probably exaggerates differences between layers. The slab's free faces can set its gap. The melt's height is fixed by an assumed volume for each oxide, which the added thickness mostly repeats.", "note": "This is one small glass. Its step scatters from glass to glass by 0.6 to 1.2 V, depending on the layer, so only the mean of many is a prediction. A state's shares are as our DFT code divides it among the atoms, and another division would give other shares.", "caution": "Some of these results are doubtful; see the notes after them.", "zero_of_the_shifts": "The blank only adds HfO₂ to HfO₂, which should shift nothing, yet its vacuum step lies 0.26 ± 0.05 V from that of the stack with no layer, for an unknown cause. So the zero of these shifts is unsure by about that much, and those from the blank were mostly more negative than the measured ones.", "threshold_shift_of_all_cells_V": {"mean": -0.493, "standard_error": 0.064, "cells": 121, "mean_from_the_stack_with_no_layer": -0.224}, "r2SCAN": {"vacuum_step_hafnia_less_silica_eV": -0.142, "slab_gap_eV": 0.336, "highest_filled_state_shares": {"O": 0.95, "Si": 0.0, "Hf": 0.05, "Ce": 0.0, "Dy": 0.0}, "lowest_empty_state_shares": {"O": 0.03, "Si": 0.0, "Hf": 0.0, "Ce": 0.96, "Dy": 0.0}, "threshold_shift_V": -0.834, "largest_force_left_eV_per_angstrom": 0.108, "dopants": {"Ce": {"effective_coordination_number": 5.2, "oxygen_bond_angstrom": 2.247, "share_of_its_oxygens_on_Si": 0.4, "share_of_its_oxygens_on_Hf": 0.65}, "Dy": {"effective_coordination_number": 5.09, "oxygen_bond_angstrom": 2.258, "share_of_its_oxygens_on_Si": 0.56, "share_of_its_oxygens_on_Hf": 0.56}}, "Si_O_Si_bridges": 38, "oxygens_on_one_Si": 20, "O_O_bonds": 0}, "structure_from_the_learned_potentials": {"cell_angstrom": [10.5, 10.5, 30.0], "elements": "O O O O O O Si O Si Si Si O O O O O Si Si Si O O O O O O Si Si Si O O O Si O O O O Si O O O O Si O O O O Si Si O O Si Si O O Si O O O O O Si Si Si Si O O O Si O O O Si O O Hf O O Hf O Hf O O O Hf O Hf O O O O Hf O Hf Hf Hf Hf O O O O O O Hf O O O Hf O Hf O O O O Hf O O Hf Hf O O O Hf O O Hf O Hf O O O Hf Hf O O O Hf Hf O O O O Hf O O O O O O O Ce O O Ce O O Dy O O Dy Dy O Dy O Ce O Ce", "tags": "1011100110110100010100100110001000010111100100001000111100111110010101012111221222212211122121112112112221111211222212122112211221112212211122211111111111111111111111", "positions_angstrom": [[7.901, 0.186, 10.293], [5.072, 6.774, 6.704], [5.082, 6.517, 10.301], [8.074, 2.833, 9.86], [2.624, 3.04, 12.748], [7.881, 7.636, 6.367], [1.552, 8.604, 6.71], [6.998, 7.933, 11.175], [4.287, 5.144, 9.928], [4.148, 9.952, 6.542], [6.137, 8.644, 12.373], [2.951, 4.88, 10.809], [2.979, 3.093, 6.612], [5.964, 2.329, 12.576], [3.766, 5.393, 8.434], [9.77, 1.144, 8.799], [4.413, 2.364, 6.843], [3.303, 9.878, 11.636], [8.202, 1.289, 9.203], [5.284, 3.905, 10.329], [1.189, 4.68, 8.193], [5.832, 3.13, 6.535], [2.449, 10.495, 12.845], [2.469, 7.542, 7.574], [9.342, 5.638, 5.646], [3.13, 4.496, 12.371], [1.836, 9.909, 17.524], [9.357, 4.074, 6.093], [6.7, 7.83, 8.559], [0.802, 9.751, 7.573], [1.109, 6.825, 9.844], [0.252, 5.694, 9.054], [4.373, 0.968, 5.995], [9.897, 6.681, 8.054], [2.63, 5.498, 6.111], [7.484, 5.659, 9.585], [3.447, 0.871, 8.996], [5.891, 4.902, 15.352], [0.416, 9.713, 10.095], [7.442, 4.421, 11.757], [8.089, 3.142, 14.987], [7.42, 2.819, 6.815], [1.883, 1.278, 8.813], [4.788, 4.667, 12.692], [0.444, 3.66, 6.005], [4.423, 2.023, 8.431], [1.805, 4.212, 6.737], [0.62, 0.262, 8.812], [1.692, 8.594, 16.645], [3.784, 10.035, 8.135], [9.432, 7.019, 6.514], [6.34, 7.835, 6.981], [2.542, 8.609, 10.968], [9.818, 4.885, 10.153], [6.593, 6.965, 9.909], [8.998, 1.458, 13.259], [8.34, 2.939, 5.407], [7.462, 1.465, 7.748], [5.092, 3.782, 17.661], [3.673, 0.527, 10.548], [5.949, 3.72, 11.847], [8.236, 4.38, 10.292], [8.047, 6.757, 17.633], [3.541, 6.37, 7.159], [8.438, 3.956, 7.491], [7.058, 9.826, 13.007], [2.795, 9.296, 5.837], [9.455, 2.811, 14.088], [5.598, 9.187, 6.417], [0.012, 7.95, 11.86], [0.24, 7.899, 5.97], [1.011, 8.231, 10.651], [7.877, 3.111, 22.575], [0.205, 3.021, 19.466], [0.112, 5.164, 19.374], [2.921, 6.119, 16.148], [7.876, 10.112, 22.576], [4.038, 1.357, 23.072], [3.852, 1.424, 20.926], [1.373, 6.606, 24.167], [7.92, 1.359, 24.532], [10.405, 6.608, 22.773], [10.404, 3.108, 22.775], [8.512, 2.93, 20.037], [2.667, 4.857, 24.543], [1.373, 3.106, 24.168], [0.133, 2.314, 15.186], [9.144, 4.775, 20.704], [9.044, 1.307, 21.055], [7.92, 4.859, 24.53], [6.627, 3.106, 24.162], [9.336, 8.595, 20.821], [9.29, 4.857, 23.06], [7.053, 3.77, 16.698], [7.728, 8.483, 14.746], [7.382, 7.988, 20.566], [0.227, 1.357, 24.588], [8.887, 0.995, 18.709], [9.352, 8.859, 13.903], [5.48, 1.356, 24.593], [4.44, 0.981, 14.956], [9.613, 6.43, 17.937], [1.373, 10.106, 24.168], [0.226, 4.858, 24.589], [2.626, 6.61, 22.586], [3.774, 8.269, 20.872], [1.004, 6.761, 16.821], [6.63, 3.192, 19.793], [4.298, 10.132, 20.158], [10.403, 10.106, 22.777], [7.703, 8.113, 18.502], [1.623, 4.764, 20.616], [5.151, 10.107, 22.78], [6.627, 6.606, 24.161], [2.668, 1.36, 24.544], [5.48, 8.356, 24.593], [2.882, 6.458, 20.395], [9.29, 1.357, 23.06], [3.098, 9.925, 18.533], [2.625, 3.111, 22.585], [7.878, 6.61, 22.575], [5.565, 4.839, 19.511], [1.333, 6.855, 19.156], [2.668, 8.359, 24.542], [4.039, 8.356, 23.07], [8.776, 3.48, 17.865], [3.113, 4.486, 17.374], [5.48, 4.856, 24.593], [7.919, 8.358, 24.53], [6.243, 9.498, 20.2], [2.152, 2.666, 20.536], [10.155, 10.412, 20.168], [0.226, 8.355, 24.59], [5.151, 3.106, 22.78], [6.394, 6.397, 20.296], [6.627, 10.105, 24.162], [9.291, 8.356, 23.06], [2.746, 2.774, 18.579], [7.059, 5.502, 17.954], [1.228, 0.934, 20.667], [5.152, 6.606, 22.778], [4.038, 4.856, 23.072], [2.625, 10.113, 22.586], [4.138, 4.833, 20.972], [6.505, 1.851, 16.603], [6.084, 7.621, 13.669], [7.848, 7.044, 16.073], [2.012, 0.748, 16.561], [0.447, 10.213, 18.3], [0.116, 2.231, 17.421], [3.169, 3.226, 15.794], [4.687, 9.188, 12.088], [4.539, 6.078, 14.612], [5.315, 0.616, 18.629], [1.062, 4.668, 17.53], [0.273, 6.077, 13.193], [3.884, 5.871, 18.71], [7.257, 9.994, 15.842], [9.157, 10.052, 12.064], [6.707, 1.286, 14.316], [0.117, 6.502, 15.18], [7.21, 10.382, 17.992], [2.51, 5.69, 13.272], [2.457, 1.599, 14.318], [10.002, 4.082, 13.28], [4.286, 1.589, 17.122]]}, "structure_after_r2SCAN": {"cell_angstrom": [10.5, 10.5, 30.0], "elements": "O O O O O O Si O Si Si Si O O O O O Si Si Si O O O O O O Si Si Si O O O Si O O O O Si O O O O Si O O O O Si Si O O Si Si O O Si O O O O O Si Si Si Si O O O Si O O O Si O O Hf O O Hf O Hf O O O Hf O Hf O O O O Hf O Hf Hf Hf Hf O O O O O O Hf O O O Hf O Hf O O O O Hf O O Hf Hf O O O Hf O O Hf O Hf O O O Hf Hf O O O Hf Hf O O O O Hf O O O O O O O Ce O O Ce O O Dy O O Dy Dy O Dy O Ce O Ce", "tags": "1011100110110100010100100110001000010111100100001000111100111110010101012111221222212211122121112112112221111211222212122112211221112212211122211111111111111111111111", "positions_angstrom": [[7.932, 0.189, 10.305], [5.072, 6.774, 6.704], [5.108, 6.519, 10.303], [8.073, 2.836, 9.848], [2.684, 3.073, 12.777], [7.881, 7.636, 6.367], [1.552, 8.604, 6.71], [7.059, 7.917, 11.176], [4.309, 5.15, 9.928], [4.148, 9.952, 6.542], [6.252, 8.681, 12.378], [2.989, 4.91, 10.838], [2.979, 3.093, 6.612], [6.036, 2.333, 12.6], [3.766, 5.393, 8.434], [9.77, 1.144, 8.799], [4.413, 2.364, 6.843], [3.385, 9.871, 11.648], [8.202, 1.289, 9.203], [5.302, 3.901, 10.331], [1.189, 4.68, 8.193], [5.832, 3.13, 6.535], [2.601, 10.497, 12.899], [2.469, 7.542, 7.574], [9.342, 5.638, 5.646], [3.188, 4.523, 12.395], [2.138, 9.998, 17.564], [9.357, 4.074, 6.093], [6.7, 7.83, 8.559], [0.802, 9.751, 7.573], [1.123, 6.831, 9.829], [0.252, 5.694, 9.054], [4.373, 0.968, 5.995], [9.897, 6.681, 8.054], [2.63, 5.498, 6.111], [7.496, 5.656, 9.572], [3.447, 0.871, 8.996], [6.113, 5.001, 15.344], [0.474, 9.721, 10.101], [7.474, 4.425, 11.749], [8.283, 3.188, 14.956], [7.42, 2.819, 6.815], [1.883, 1.278, 8.813], [4.854, 4.662, 12.698], [0.444, 3.66, 6.005], [4.423, 2.023, 8.431], [1.805, 4.212, 6.737], [0.62, 0.262, 8.812], [2.032, 8.677, 16.681], [3.784, 10.035, 8.135], [9.432, 7.019, 6.514], [6.34, 7.835, 6.981], [2.593, 8.602, 11.004], [9.829, 4.871, 10.134], [6.62, 6.967, 9.912], [9.197, 1.507, 13.25], [8.34, 2.939, 5.407], [7.462, 1.465, 7.748], [5.4, 3.842, 17.652], [3.694, 0.522, 10.543], [5.993, 3.707, 11.839], [8.253, 4.38, 10.28], [8.372, 6.835, 17.644], [3.541, 6.37, 7.159], [8.438, 3.956, 7.491], [7.19, 9.863, 12.995], [2.795, 9.296, 5.837], [9.66, 2.858, 14.083], [5.598, 9.187, 6.417], [0.063, 7.966, 11.855], [0.24, 7.899, 5.97], [1.065, 8.231, 10.65], [8.28, 3.202, 22.59], [0.507, 3.12, 19.474], [0.472, 5.258, 19.423], [3.217, 6.179, 16.151], [8.279, 10.203, 22.591], [4.441, 1.448, 23.087], [4.225, 1.527, 20.922], [1.776, 6.697, 24.182], [8.324, 1.45, 24.547], [10.808, 6.699, 22.788], [10.807, 3.199, 22.79], [8.844, 3.016, 20.088], [3.071, 4.948, 24.558], [1.776, 3.197, 24.183], [0.34, 2.375, 15.181], [9.496, 4.866, 20.721], [9.419, 1.397, 21.07], [8.323, 4.949, 24.546], [7.03, 3.196, 24.177], [9.698, 8.673, 20.827], [9.693, 4.948, 23.075], [7.33, 3.831, 16.697], [7.884, 8.536, 14.753], [7.748, 8.056, 20.619], [0.63, 1.448, 24.603], [9.214, 1.098, 18.722], [9.496, 8.907, 13.891], [5.884, 1.447, 24.608], [4.683, 1.011, 15.003], [9.934, 6.498, 17.969], [1.776, 10.196, 24.183], [0.629, 4.949, 24.604], [3.03, 6.701, 22.601], [4.148, 8.342, 20.866], [1.311, 6.847, 16.883], [6.969, 3.271, 19.768], [4.659, 10.206, 20.201], [10.806, 10.197, 22.792], [8.04, 8.182, 18.521], [1.991, 4.839, 20.632], [5.554, 10.197, 22.795], [7.03, 6.696, 24.176], [3.071, 1.451, 24.56], [5.883, 8.446, 24.608], [3.243, 6.541, 20.421], [9.694, 1.448, 23.075], [3.406, 10.06, 18.563], [3.028, 3.202, 22.6], [8.281, 6.701, 22.59], [5.915, 4.93, 19.508], [1.686, 6.948, 19.177], [3.071, 8.45, 24.557], [4.443, 8.447, 23.086], [9.074, 3.523, 17.804], [3.43, 4.548, 17.412], [5.883, 4.947, 24.608], [8.322, 8.449, 24.545], [6.607, 9.563, 20.23], [2.524, 2.742, 20.583], [10.502, 10.492, 20.206], [0.629, 8.446, 24.605], [5.554, 3.197, 22.795], [6.816, 6.438, 20.29], [7.03, 10.196, 24.177], [9.694, 8.447, 23.075], [3.075, 2.865, 18.603], [7.375, 5.573, 17.921], [1.588, 1.028, 20.645], [5.555, 6.696, 22.794], [4.441, 4.947, 23.087], [3.028, 10.204, 22.601], [4.522, 4.938, 20.978], [6.764, 1.913, 16.608], [6.208, 7.67, 13.689], [8.168, 7.141, 16.084], [2.283, 0.842, 16.598], [0.734, 10.274, 18.312], [0.393, 2.329, 17.448], [3.42, 3.27, 15.818], [4.797, 9.196, 12.055], [4.694, 6.088, 14.578], [5.656, 0.624, 18.629], [1.382, 4.752, 17.556], [0.39, 6.186, 13.273], [4.22, 5.936, 18.706], [7.492, 10.062, 15.85], [9.282, 10.103, 12.058], [6.911, 1.34, 14.339], [0.389, 6.614, 15.26], [7.557, 10.421, 18.021], [2.617, 5.73, 13.313], [2.714, 1.629, 14.37], [10.166, 4.164, 13.302], [4.585, 1.643, 17.188]]}, "notes_on_the_results": {"known_limit": "Where our DFT code holds a lanthanide's 4f shell in the core, it uses pslibrary's PAW files with an added f projector. That projector was set by agreement with VASP, so a repeat in VASP isn't wholly independent. "}, "run_times": ["melt and quench of 2 cells with the learned potential PET-MAD, 64 runs (166 atoms): 2,069 to 6,482 s each on 4 vCPUs (AMD EPYC, Intel Xeon).", "r²SCAN relaxation in our DFT code, 128 runs (166 atoms): 449 to 12,205 s each on 16 vCPUs (AMD EPYC, Intel Xeon).", "HSE06 single point in our DFT code, 3 runs (166 atoms): 586 to 864 s each on 16 vCPUs (AMD EPYC, Intel Xeon)."]}